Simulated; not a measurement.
{"material": "amorphous P₀.₈Ti₀.₂O₂.₄ on 4H-SiC", "family": "amorphous insulators on GaN and silicon carbide", "design": {"channel": "4H-SiC", "host": "P", "guest": "Ti", "share": 0.2, "nitrogen": 0}, "what": "one cell of amorphous P₀.₈Ti₀.₂O₂.₄", "formula": "Ti6O72P24", "method": "Quenched from the melt with the learned potential PET-MAD, which also gave the vibrations, and relaxed with its cell in r²SCAN (our DFT code). The gap with vibrations is from one snapshot, so its difference from the gap at rest is noisy. A gap is at Γ. It passes over one filled level for every 20 anions, and up to as many empty ones that are spread over fewer than ten atoms. The optical permittivity is from r²SCAN in VASP.", "check_against_measurements": {"summary": "Barriers for holes were compared with 18 photoemission values from three groups, mostly of simple oxides on GaN. A change of insulator within one group's values was 0.63 eV off, against 1.03 eV for predicting no change, but among the metal oxides alone it was hardly better than predicting no change. Barriers for electrons failed the same check (1.6 eV off, no better than no change), and oxynitrides, the interface's own dipole and the other properties are unchecked.", "properties": {"barrier for holes": {"bar": "missed, with an error in a change of 0.63 eV, where 0.5 was allowed and predicting no change gives 1.03", "least_change_taken_as_resolved": "0.65 eV"}}, "failed": {"barrier for electrons": "an error in a change of 1.63 eV, against a bar of 0.50 and 1.60 for predicting no change"}}, "known_limit": "Against 12 measured cases on GaN and SiC, ten of this method's conduction edges were within about 0.8 eV, as often high as low. MgO's was about 3 eV too low, and that of an oxide of Al and Ti 1.5 eV too high. So a change in the barrier for electrons between insulators was no better than predicting none.", "caveats": ["By our own rule, a cell is partly crystallised if its cations' strongest Bragg peak is over half a perfect crystal's. Glassy ones have 0.15 to 0.4 of it, and some lie between.", "The hybrid's gaps of these glasses can miss those of real films by about 2 eV either way. Silica's is 9.9 eV against a measured 8.9 (Afanas'ev and Stesmans, 2000), and MgO's barriers on GaN are 2.3 eV for holes and 0.1 for electrons, against a measured 1.2 and 2.8 (Supardan and colleagues, 2019)."], "quench_ps": 13.8, "partly_crystallised": false, "density_g_cm3": 2.072, "optical_permittivity_zz": 2.331, "gap_ev": {"r2scan": 2.924, "hse06": 4.191, "dielectric_dependent_pbe0": 6.763, "dielectric_dependent_pbe0_with_vibrations": 6.056}, "cations": {"P": {"anions_around": 4.0, "median_bond_angstrom": 1.549}, "Ti": {"anions_around": 5.667, "median_bond_angstrom": 1.951}}, "largest_force_left_ev_angstrom": 0.038, "structure_from_learned_potential": {"lattice_angstrom": [[12.496, 0.0, 0.0], [0.0, 12.496, 0.0], [0.0, 0.0, 12.496]], "sites_fractional": [["O", 0.0572, 0.3344, 0.1182], ["P", 0.1431, 0.6896, 0.067], ["P", 0.0445, 0.2268, 0.0618], ["P", 0.8963, 0.1832, 0.2337], ["O", 0.0951, 0.0112, 0.2074], ["O", 0.6351, 0.0375, 0.1419], ["O", 0.2941, 0.4847, 0.5582], ["P", 0.788, 0.0234, 0.5848], ["P", 0.3672, 0.3833, 0.5334], ["O", 0.4159, 0.1587, 0.502], ["O", 0.3389, 0.3228, 0.8361], ["O", 0.2324, 0.7664, 0.0301], ["P", 0.306, 0.5437, 0.0071], ["Ti", 0.3382, 0.8635, 0.0736], ["O", 0.0319, 0.7116, 0.0451], ["O", 0.6424, 0.2018, 0.3973], ["O", 0.0735, 0.8274, 0.2961], ["O", 0.1714, 0.5827, 0.6891], ["P", 0.2928, 0.2089, 0.819], ["O", 0.1843, 0.5761, 0.0267], ["Ti", 0.5233, 0.8254, 0.8885], ["P", 0.6057, 0.2622, 0.0366], ["O", 0.6082, 0.2371, 0.5903], ["O", 0.5636, 0.9083, 0.7631], ["O", 0.0894, 0.0513, 0.886], ["O", 0.2368, 0.0921, 0.4485], ["O", 0.558, 0.1183, 0.7689], ["O", 0.2663, 0.2924, 0.5077], ["O", 0.4768, 0.6992, 0.8228], ["P", 0.5452, 0.0291, 0.0448], ["O", 0.9779, 0.1793, 0.7553], ["O", 0.2635, 0.8532, 0.225], ["Ti", 0.4793, 0.1821, 0.6446], ["O", 0.3502, 0.1528, 0.7278], ["O", 0.7127, 0.267, 0.9927], ["O", 0.2311, 0.9798, 0.0566], ["O", 0.713, 0.7809, 0.3839], ["P", 0.4303, 0.5858, 0.8137], ["O", 0.0921, 0.7634, 0.5364], ["O", 0.7019, 0.9709, 0.3069], ["O", 0.2802, 0.0832, 0.2179], ["O", 0.3866, 0.588, 0.0778], ["P", 0.1786, 0.996, 0.5193], ["O", 0.9369, 0.0967, 0.3068], ["O", 0.3802, 0.5934, 0.6951], ["O", 0.1662, 0.6787, 0.1968], ["P", 0.201, 0.7662, 0.4983], ["O", 0.523, 0.0318, 0.6053], ["O", 0.9473, 0.1663, 0.1161], ["P", 0.1847, 0.051, 0.1395], ["O", 0.1697, 0.0229, 0.6311], ["O", 0.3648, 0.2466, 0.1367], ["Ti", 0.6292, 0.1642, 0.2611], ["O", 0.7618, 0.3357, 0.4934], ["O", 0.8972, 0.9921, 0.6037], ["O", 0.7767, 0.1751, 0.223], ["O", 0.0637, 0.4524, 0.2852], ["O", 0.0313, 0.241, 0.9443], ["O", 0.4757, 0.126, 0.2615], ["P", 0.7064, 0.9333, 0.1837], ["O", 0.5877, 0.7514, 0.0004], ["O", 0.8781, 0.9039, 0.378], ["O", 0.8135, 0.9281, 0.1397], ["O", 0.2933, 0.4202, 0.0125], ["O", 0.6263, 0.8428, 0.175], ["P", 0.5857, 0.0143, 0.709], ["P", 0.3117, 0.1912, 0.453], ["P", 0.2721, 0.5859, 0.633], ["O", 0.5966, 0.6423, 0.1745], ["O", 0.592, 0.9586, 0.9615], ["O", 0.4464, 0.7833, 0.1375], ["P", 0.1824, 0.7776, 0.27], ["O", 0.9267, 0.2981, 0.2665], ["O", 0.4175, 0.3321, 0.6317], ["P", 0.5617, 0.7386, 0.1214], ["O", 0.7114, 0.0154, 0.6856], ["P", 0.7572, 0.8868, 0.3964], ["O", 0.0787, 0.9862, 0.4468], ["O", 0.2256, 0.7287, 0.3783], ["P", 0.0606, 0.1503, 0.8311], ["O", 0.4407, 0.9969, 0.0925], ["O", 0.3167, 0.1658, 0.9335], ["P", 0.0552, 0.3406, 0.2564], ["O", 0.5014, 0.4953, 0.8277], ["O", 0.724, 0.9483, 0.5014], ["O", 0.3977, 0.8611, 0.9391], ["O", 0.1186, 0.2471, 0.2905], ["O", 0.1717, 0.2157, 0.7952], ["O", 0.3269, 0.229, 0.3345], ["Ti", 0.3733, 0.3028, 0.984], ["O", 0.2867, 0.6913, 0.5558], ["O", 0.7732, 0.1379, 0.5345], ["O", 0.5419, 0.1488, 0.011], ["P", 0.6986, 0.24, 0.5074], ["Ti", 0.0046, 0.9589, 0.3255], ["P", 0.3681, 0.1722, 0.2298], ["O", 0.5165, 0.337, 0.9955], ["O", 0.5993, 0.2673, 0.163], ["O", 0.3223, 0.578, 0.8842], ["O", 0.2483, 0.8887, 0.4943], ["O", 0.4308, 0.3974, 0.4371], ["O", 0.1482, 0.159, 0.0845]]}, "structure_after_r2scan": {"lattice_angstrom": [[11.868, -0.528, 0.196], [-0.528, 11.866, 0.788], [0.196, 0.788, 12.502]], "sites_fractional": [["O", 0.0592, 0.3444, 0.1105], ["P", 0.1254, 0.6849, 0.0818], ["P", 0.0463, 0.2356, 0.057], ["P", 0.887, 0.1665, 0.2361], ["O", 0.0873, 0.9967, 0.2026], ["O", 0.6499, 0.9687, 0.1747], ["O", 0.2613, 0.465, 0.5891], ["P", 0.802, 0.0727, 0.5411], ["P", 0.3487, 0.4067, 0.519], ["O", 0.4216, 0.1743, 0.4864], ["O", 0.3292, 0.3445, 0.7989], ["O", 0.229, 0.7674, 0.0399], ["P", 0.2739, 0.5391, 0.012], ["Ti", 0.349, 0.8612, 0.0858], ["O", 0.0117, 0.7165, 0.0677], ["O", 0.6529, 0.2962, 0.3576], ["O", 0.056, 0.793, 0.3017], ["O", 0.1572, 0.554, 0.7312], ["P", 0.29, 0.216, 0.8069], ["O", 0.1488, 0.5702, 0.0343], ["Ti", 0.5456, 0.8255, 0.899], ["P", 0.6469, 0.2739, 0.0007], ["O", 0.6213, 0.2737, 0.5572], ["O", 0.5978, 0.9268, 0.771], ["O", 0.0465, 0.0509, 0.9294], ["O", 0.2357, 0.0909, 0.4345], ["O", 0.5773, 0.1439, 0.7493], ["O", 0.2597, 0.2961, 0.4896], ["O", 0.4949, 0.7024, 0.815], ["P", 0.5865, 0.0102, 0.0674], ["O", 0.9516, 0.177, 0.7724], ["O", 0.2643, 0.8387, 0.2323], ["Ti", 0.4865, 0.201, 0.6264], ["O", 0.3523, 0.1599, 0.7232], ["O", 0.7548, 0.2975, 0.9421], ["O", 0.2449, 0.9874, 0.0596], ["O", 0.6864, 0.7807, 0.5461], ["P", 0.4156, 0.5958, 0.8288], ["O", 0.0693, 0.7296, 0.5458], ["O", 0.6742, 0.8541, 0.3463], ["O", 0.2845, 0.0928, 0.2135], ["O", 0.3535, 0.568, 0.092], ["P", 0.1645, 0.9788, 0.5046], ["O", 0.9212, 0.0716, 0.3132], ["O", 0.3765, 0.5767, 0.7119], ["O", 0.1547, 0.6548, 0.2093], ["P", 0.1856, 0.7443, 0.506], ["O", 0.5252, 0.0436, 0.6051], ["O", 0.94, 0.1611, 0.1175], ["P", 0.187, 0.0515, 0.1358], ["O", 0.1516, 0.9937, 0.6166], ["O", 0.3773, 0.2791, 0.1126], ["Ti", 0.6327, 0.2349, 0.2372], ["O", 0.79, 0.407, 0.4668], ["O", 0.9185, 0.0515, 0.5537], ["O", 0.759, 0.156, 0.2276], ["O", 0.0701, 0.4506, 0.2775], ["O", 0.0332, 0.2613, 0.938], ["O", 0.4878, 0.1552, 0.2439], ["P", 0.7183, 0.8685, 0.2258], ["O", 0.5875, 0.7191, 0.0089], ["O", 0.8647, 0.8522, 0.4237], ["O", 0.8435, 0.8956, 0.2148], ["O", 0.2624, 0.4158, 0.9866], ["O", 0.6761, 0.7645, 0.175], ["P", 0.6054, 0.0385, 0.6983], ["P", 0.3129, 0.2011, 0.4367], ["P", 0.2557, 0.5652, 0.6597], ["O", 0.5578, 0.58, 0.1862], ["O", 0.6259, 0.9512, 0.977], ["O", 0.4625, 0.772, 0.1529], ["P", 0.1713, 0.7513, 0.2808], ["O", 0.9195, 0.2877, 0.2631], ["O", 0.426, 0.3486, 0.5988], ["P", 0.5588, 0.6951, 0.1327], ["O", 0.7322, 0.0604, 0.6521], ["P", 0.7406, 0.8592, 0.4585], ["O", 0.07, 0.962, 0.4273], ["O", 0.2106, 0.6971, 0.3933], ["P", 0.0359, 0.1511, 0.8506], ["O", 0.4615, 0.997, 0.0947], ["O", 0.3249, 0.1838, 0.9243], ["P", 0.0572, 0.3369, 0.2487], ["O", 0.4623, 0.4897, 0.8819], ["O", 0.7295, 0.991, 0.4705], ["O", 0.4168, 0.8569, 0.9481], ["O", 0.1181, 0.2368, 0.2831], ["O", 0.1621, 0.1963, 0.7916], ["O", 0.3365, 0.2534, 0.3149], ["Ti", 0.3862, 0.3371, 0.9439], ["O", 0.2757, 0.6793, 0.5743], ["O", 0.7818, 0.1907, 0.4758], ["O", 0.6289, 0.1389, 0.0567], ["P", 0.7152, 0.3043, 0.4699], ["Ti", 0.9759, 0.9195, 0.3213], ["P", 0.3731, 0.1979, 0.2124], ["O", 0.5362, 0.2936, 0.9465], ["O", 0.6403, 0.3278, 0.1114], ["O", 0.3052, 0.6143, 0.8944], ["O", 0.2413, 0.8737, 0.485], ["O", 0.3931, 0.4767, 0.4213], ["O", 0.1537, 0.17, 0.0777]]}, "run_times": ["r²SCAN and HSE06 on the channel's crystal in our DFT code (8 atoms): 8 s on 16 vCPUs (Intel Xeon).", "melt, quench and vibrations of the glass with PET-MAD, 6 runs (102 atoms): 965 to 1,821 s each on 4 vCPUs (AMD EPYC, Intel Xeon).", "r²SCAN relaxation of the glass in our DFT code, 6 runs (102 atoms): 288 to 1,166 s each on 16 vCPUs (AMD EPYC, Intel Xeon).", "levels of the glass in our DFT code, once with HSE06 and twice with dielectric-dependent PBE0, 6 runs (102 atoms): 188 to 646 s each on 16 vCPUs (AMD EPYC, Intel Xeon).", "melt and quench of the insulator on the channel with PET-MAD, 10 runs (282 atoms): 1,175 to 1,915 s each on 16 vCPUs (AMD EPYC).", "r²SCAN relaxation of the stack in our DFT code, 10 runs (378 atoms): 286 to 850 s each on 16 vCPUs (AMD EPYC, Intel Xeon)."]}